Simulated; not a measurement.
{"formula": "SrTl2Po2", "space_group": "R-3m", "property": "relaxed structure and formation energy", "method": {"name": "r²SCAN+rVV10", "program": "our DFT code", "known_error": "On compounds with a large volume per atom in our tests, it missed measured formation enthalpies by 0.06 eV per atom and volumes by 1.7% on average."}, "notes": ["The values with spin–orbit coupling rest on a further run, with no atom moved. All the others leave it out. In our tests on six compounds, our DFT code and VASP differed by 0.01 eV per atom on average in the coupling's effect on the formation energy.", "The hull is built from a list of measured and predicted phases of these elements, in the same method. Most of those were relaxed by a learned potential and then loosely by DFT, which in a few left the potential's cell as it was.", "Without spin–orbit coupling, which lowers free atoms of Tl, Pb, Bi and Po, the cohesive energy is too high.", "The density takes Po's mass number as 209.", "Our list of phases has no other structure of this formula, so none was compared.", "Nearly all the compounds of Po from which the hull is built are copies of like elements' compounds, so a missing competing phase is likelier than usual.", "Polonium has no stable isotope, so this crystal is radioactive.", "Its two gaps alone don't show whether spin–orbit coupling has inverted the bands.", "Without spin–orbit coupling, the gap in r²SCAN+rVV10 of a compound of Pb, Bi or Po can be far wider than the real one, as it is in PbTe and Bi₂Te₃.", "With spin–orbit coupling a gap in r²SCAN+rVV10 is usually too narrow, unless the bands are inverted, so it needn't be nearer the real one than the gap without."], "values": {"formation_energy_eV_per_atom": -0.826, "energy_above_hull_meV_per_atom": 20, "cohesive_energy_eV_per_atom": 3.13, "band_gap_eV": 1.19, "gap_is_direct": false, "least_direct_gap_eV": 1.6, "density_g_per_cm3": 8.04, "volume_Å3_per_atom": 37.76, "magnetic_order": "none", "formation_energy_with_spin_orbit_eV_per_atom": -0.73, "band_gap_with_spin_orbit_eV": 0.66, "least_direct_gap_with_spin_orbit_eV": 0.71, "dimensions_of_bonding": 3, "is_polar": false, "nearest_neighbours_Å": {"Tl–Po": 3.29, "Sr–Po": 3.42}, "neighbours": {"Sr": "6 Po at 3.42 Å [octahedron]", "Tl": "3 Po at 3.29 Å and 3 Tl at 3.39 Å", "Po": "3 Tl at 3.29 Å and 3 Sr at 3.42 Å"}, "lowest_mixture_of_other_formulas": [{"formula": "Tl2Po", "space_group": "P31m", "share_of_atoms": 0.6, "formation_energy_eV_per_atom": -0.234, "structure_is_by_analogy": true}, {"formula": "SrPo", "space_group": "Fm-3m", "share_of_atoms": 0.4, "formation_energy_eV_per_atom": -1.764}], "energy_above_that_mixture_meV_per_atom": 20}, "structure": {"cell": {"a": 4.832, "c": 28.005}, "sites": [["Sr", "3a", 0, 0, 0], ["Tl", "6c", 0, 0, 0.201], ["Po", "6c", 0, 0, 0.4037]], "relaxed_in": "r²SCAN+rVV10", "before_relaxation": {"source": "a guess, made by putting other elements into another crystal's structure, with its cell estimated from like compounds, by learned potentials and a fit to DFT's volumes", "space_group": "R-3m", "cell": {"a": 4.861, "c": 29.934}, "sites": [["Sr", "3a", 0, 0, 0], ["Tl", "6c", 0, 0, 0.208], ["Po", "6c", 0, 0, 0.3987]]}}, "notes_on_the_results": {"notes": ["DFT reaches this structure both by itself and after a learned potential has taken the relaxation's first steps. No distortion of lower symmetry was looked for, except any that an order of spins or orbitals brings, so the crystal may be unstable against one.", "The formation energy is relative to fcc Sr (ferromagnetic in r²SCAN+rVV10, unlike the real metal; the moments lower that metal by about 8 meV per Sr atom), hcp Tl and simple cubic Po.", "The relaxed crystal is itself among the listed phases, one built by analogy with a form of Tl₂SrTe₂.", "No moments survive from a start with parallel spins.", "The band gap is indirect, from Γ to a point near k = (0.42, 0, 1). The least direct gap lies at Γ. Here k is in the reciprocal axes of the conventional cell."]}, "run_times": {"relaxation_and_ground_state": ["The learned potential PET-MAD, first guess at the structure, which DFT may not use (5 atoms): 12 s on 4 vCPUs (AMD EPYC).", "Our DFT code, r²SCAN+rVV10 single point, 3 runs (5 atoms): from 10 s (32 k-points) to 30 s (49 k-points, spin-polarised) on 4 vCPUs (Intel Xeon), summing to 69 s.", "Our DFT code, r²SCAN+rVV10 relaxation, 4 runs (5 atoms): from 21 s (32 k-points, 3 steps) to 3.0 min (49 k-points, 21 steps) on 4 vCPUs (Intel Xeon), summing to 4.9 min.", "Our DFT code, r²SCAN+rVV10 relaxation (5 atoms, 256 k-points, 9 steps): 46 s on 16 vCPUs (Intel Xeon).", "Our DFT code, r²SCAN+rVV10 single point with band energies, 2 runs (5 atoms, 50 k-points): 14 s (bands at 43 k-points) and 15 s (bands at 57 k-points) on 4 vCPUs (Intel Xeon).", "Our DFT code, r²SCAN+rVV10+SOC single point with band energies (5 atoms, 32 k-points, bands at 10 k-points): 47 s on 4 vCPUs (Intel Xeon).", "Our DFT code, r²SCAN+rVV10+SOC single point with band energies (5 atoms, 32 k-points, with a search for the band edges over many further k-points): 96 s on 16 vCPUs (Intel Xeon).", "Together these used 68 vCPU-minutes."]}}